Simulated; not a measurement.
{"formula": "Mg2Ga3Al2", "space_group": "P-1", "property": "relaxed structure and formation energy", "method": {"name": "r²SCAN", "program": "dft", "known_error": "On alloys and other crystals with few anions or none in our tests, it missed measured formation enthalpies by 0.05 eV per atom and volumes by 1.5% on average. Its competing phases and elements may have used any of our builds. Put on one zero, their energies agreed within 0.13 meV per atom in nine of ten, but about one magnetic run in fifty ended in another state."}, "notes": ["The hull is built from a list of measured and predicted phases of these elements, in the same method. Most of those were relaxed by a learned potential and then loosely by DFT, which in a few left the potential's cell as it was.", "The states at the Fermi level are averaged over about 0.1 eV.", "A label such as Ga1 counts that element's sites, in the structure's order.", "The crystal's structure is within 0.1 Å of space group C2/m.", "The formation energy is relative to hcp Mg, α-Ga and fcc Al.", "Our list of phases has no other structure of this formula, so none was compared."], "values": {"formation_energy_eV_per_atom": 0.028, "energy_above_hull_meV_per_atom": 143, "cohesive_energy_eV_per_atom": 2.7, "band_gap_eV": 0.0, "states_at_fermi_level_per_eV_per_atom": 0.37, "unenhanced_sommerfeld_coefficient_mJ_per_K2_per_mol_of_atoms": 0.87, "density_g_per_cm3": 4.07, "volume_Å3_per_atom": 18.17, "magnetic_order": "none", "dimensions_of_bonding": 3, "is_polar": false, "nearest_neighbours_Å": {"Ga–Al": 2.73, "Mg–Ga": 2.89}, "neighbours": {"Mg": "5 Ga at 2.89 to 3.04 Å, 3 Al (1 at 3.01, 1 at 3.02 and 1 at 3.08 Å) and 4 Mg (1 at 3.15, 1 at 3.16 and 2 at 3.18 Å)", "Ga1": "4 Al (2 at 2.73 and 2 at 2.74 Å), 4 Mg at 2.91 Å and 2 Ga at 3.18 Å", "Ga2": "4 Al (2 at 2.78, 1 at 2.79 and 1 at 2.80 Å), 5 Ga at 2.81 to 3.18 Å and 3 Mg (1 at 2.89, 1 at 3.03 and 1 at 3.04 Å)", "Al": "6 Ga at 2.73 to 2.80 Å, 3 Mg (1 at 3.01, 1 at 3.02 and 1 at 3.08 Å) and 2 Al at 3.18 Å"}, "lowest_mixture_of_other_formulas": [{"formula": "MgGa2", "space_group": "P6_3/mmc", "share_of_atoms": 0.429, "formation_energy_eV_per_atom": -0.149, "structure_is_from": "the Materials Project"}, {"formula": "MgGaAl", "space_group": "Pnma", "share_of_atoms": 0.429, "formation_energy_eV_per_atom": -0.119, "structure_is_from": "Alexandria"}, {"formula": "Al", "share_of_atoms": 0.143}], "energy_above_that_mixture_meV_per_atom": 143}, "structure": {"cell": {"a": 3.177, "b": 5.62, "c": 7.541, "alpha": 80.29, "beta": 89.69, "gamma": 73.65}, "sites": [["Mg", "2i", 0.2852, 0.4308, 0.8345], ["Ga", "1a", 0, 0, 0], ["Ga", "2i", 0.1402, 0.7183, 0.4733], ["Al", "2i", 0.4536, 0.0922, 0.2771]], "relaxed_in": "r²SCAN", "before_relaxation": {"source": "a calculated one from the Alexandria database", "space_group": "P-1", "cell": {"a": 3.166, "b": 5.741, "c": 7.649, "alpha": 79.99, "beta": 89.74, "gamma": 74.89}, "sites": [["Mg", "2i", 0.288, 0.43, 0.8345], ["Ga", "1a", 0, 0, 0], ["Ga", "2i", 0.1325, 0.7223, 0.4696], ["Al", "2i", 0.454, 0.0939, 0.2766]]}}, "notes_on_the_results": {"notes": ["DFT reaches this structure both by itself and after a learned potential has taken the relaxation's first steps. No distortion of lower symmetry was looked for, except any that an order of spins or orbitals brings, so the crystal may be unstable against one.", "No lower state came from starting with parallel or opposed spins."]}, "run_times": {"relaxation_and_ground_state": ["The learned potential PET-MAD, first guess at the structure, which DFT may not use (7 atoms): 16 s on 4 vCPUs (AMD EPYC).", "r²SCAN single point, 5 runs (7 atoms): from 14 s to 20 s (both of those: 84 k-points, spin-polarised) on 4 vCPUs (Intel Xeon), summing to 78 s.", "r²SCAN single point, 7 runs (spin-polarised, light settings): from 6 s to 25 s (both of those: 14 atoms, 144 k-points) on 16 vCPUs, summing to 92 s.", "r²SCAN relaxation, 4 runs (7 atoms): from 7 s (135 k-points, 6 steps) to 36 s (720 k-points, 10 steps) on 16 vCPUs, summing to 76 s.", "r²SCAN single point with band energies (7 atoms, 384 k-points, bands at 914 k-points): 19 s on 16 vCPUs (Intel Xeon).", "Together these used 56 vCPU-minutes."]}}